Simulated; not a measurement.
{"formula": "Sr3Ti2O7", "space_group": "I4/mmm", "property": "core-level shift in X-ray photoemission", "of": {"line": "Sr 3d", "reference": "strontium, in space group 225"}, "method": {"name": "r²SCAN without spin–orbit coupling, with a core electron taken out of one atom in a supercell of 108 atoms, and the valence electrons relaxed (ΔSCF). Our own script subtracts the reference crystal's result", "program": "VASP 6.6.1, with our DFT code and pydefect 0.10.1 for a charged supercell's images", "known_error": "In our tests on 16 lines of oxides with a gap, 11 shifts were 0.4 to 1.5 eV above the measured ones, by 1.1 on average, and the others, which were Ti's and those of the narrow-gap Bi₂O₂Se, were up to 0.8 below them."}, "notes": ["The hole leaves the supercell charged. The screening part includes a correction of +0.38 eV for its periodic images, with the electrons' permittivity of 4.8 to 5.0 that our DFT code gives in r²SCAN.", "Counted from the valence band's top, as the known error's measurements of such crystals are too, a shift tells as much of that top as of the atom's charge. Counted from the Fermi level, as most spectra are, the line would lie higher by up to that top's real distance from the conduction band. The top is r²SCAN's, whose error differs between kinds of state, so a small shift between two crystals with unlike tops may be the functional's.", "The sites of Sr are numbered as the structure lists them, and a value without a site is the mean over its atoms.", "A positive shift is a higher binding energy than the reference's. The initial-state part is from the level's depth in the ground state, and the screening part is positive where the hole is screened less well than in the reference. Satellites, vibrations and surfaces are left out.", "The level's depth is from the crystal's own cell, and the screening part from two runs of the supercell with the same settings, with the hole and without. There the hole's atom is a species of its own, and the others may have softer PAW files.", "The reference was calculated at its measured structure.", "The remaining notes are on the crystal's structure and ground state.", "The gap in r²SCAN is typically 20 to 30% too narrow, by our tests."], "values": {"binding_energy_from_the_valence_band_top_eV": 131.26, "binding_energy_shift_eV": -2.94, "initial_state_part_eV": -4.48, "screening_part_eV": 1.54, "binding_energy_from_the_valence_band_top_by_site_eV": {"Sr1": 131.36, "Sr2": 131.21}, "binding_energy_shift_by_site_eV": {"Sr1": -2.84, "Sr2": -2.99}, "initial_state_part_by_site_eV": {"Sr1": -4.42, "Sr2": -4.51}, "screening_part_by_site_eV": {"Sr1": 1.58, "Sr2": 1.52}, "counted_from": "the valence band's top", "reference_counted_from": "the Fermi level"}, "structure": {"cell": {"a": 3.902, "c": 20.343}, "sites": [["Sr", "2a", 0, 0, 0], ["Sr", "4e", 0, 0, 0.1843], ["Ti", "4e", 0, 0, 0.4024], ["O", "2b", 0, 0, 0.5], ["O", "4e", 0, 0, 0.3064], ["O", "8g", 0, 0.5, 0.0961]], "relaxed_in": "r²SCAN", "starting_structure": "a measured one from the Crystallography Open Database"}, "ground_state": {"method": "r²SCAN", "program": "our DFT code", "energy_above_hull_meV_per_atom": 0, "magnetic_order": "none"}, "run_times": {"this_property": ["Our DFT code, r²SCAN DFPT permittivity and Born charges with their ground state (12 atoms, 128 k-points, further k-points of its own for the field's response): 9 s on 16 vCPUs (AMD EPYC).", "pydefect, image-charge correction: 2 s on 4 vCPUs (AMD EPYC).", "Its runs, timed or not, include those on its reference."]}}